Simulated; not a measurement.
{"formula": "P", "space_group": "Cmce", "property": "point defect", "of": {"defect": "C on P's site"}, "method": {"name": "r²SCAN+rVV10 supercell at one k-point, searched from several starting structures in PBEsol, corrected for its size, and set against HSE06's band edges, with the energies of the states that are stable or nearly so from a larger supercell of 96 atoms", "program": "VASP 6.6.1, with our DFT code for the band edges and the permittivity, and pydefect 0.10.1 for the correction", "known_error": "Twenty-four acceptors' levels were 0.26 eV from measured ones on average, and mostly too deep; formation energies were 0.5 eV off for Schottky and Frenkel pairs, nearly all in halides, and a like calculation of neutral oxygen vacancies was 0.8 eV off; those tests had no larger supercell and no host whose gap r²SCAN closes."}, "notes": ["Charges from +1 to −1 were calculated, in a supercell of 48 atoms whose images lie 9.9 Å apart. There, at one mean-value k-point, away from Γ, VASP relaxed eight defect structures with PBEsol, and then, with r²SCAN+rVV10, the best at each charge that the defect held. A relaxation stops, often at its first step in the second functional, once it is predicted to gain under 4 meV more in the first or 8 meV in the second, and that gain is counted. One that runs out of steps may have up to 50 meV left. The size correction (after Kumagai and Oba) uses a static permittivity of 7.0 to 13.4 by axis, from our DFT code's perturbation theory with r²SCAN. That functional gives this crystal next to no gap, so the permittivity is a rough one, from a coarse k-mesh that avoids the points of high symmetry, and with the response to a field in HSE06."], "caution": "Some of these results are doubtful; see the notes after them.", "values": {"host_band_gap_eV": 0.4, "stable_charges": [0, -1], "transition_levels": [{"charges": "0/-1", "above_valence_band_eV": 0.02, "below_conduction_band_eV": 0.38, "kind": "shallow acceptor"}], "formation_energy_with_fermi_level_at_valence_band_top_eV": {"0": 1.89, "-1": 1.91}, "formation_energy_with_fermi_level_in_mid_gap_eV": 1.71, "growth_for_these_energies": {"favours_the_defect": "most", "chemical_potentials_from_elements_at_0_K_eV": {"C": 0.0, "P": 0.0}, "in_equilibrium_with": ["elemental C"]}}, "structure": {"cell": {"a": 3.302, "b": 10.695, "c": 4.467}, "sites": [["P", "8f", 0, 0.0991, 0.0851]], "relaxed_in": "r²SCAN+rVV10", "starting_structure": "a measured one from the Crystallography Open Database"}, "ground_state": {"method": "r²SCAN+rVV10", "program": "our DFT code", "energy_above_hull_meV_per_atom": 0, "magnetic_order": "none"}, "notes_on_the_results": {"notes": ["Aligned by the mean electrostatic potential, HSE06's valence-band top lies 0.24 eV below r²SCAN+rVV10's, and its conduction-band bottom 0.16 eV above r²SCAN+rVV10's, whose gap is 0.00 eV with the supercell's settings. Since its bands meet or nearly do, r²SCAN+rVV10's edges needn't be the same states as HSE06's, so whatever rests on them is rough. Unless it is said below, a deep level stays put while those edges move, so its depth changes by that edge's shift.", "With r²SCAN+rVV10, VASP also relaxed the states that are stable or nearly so in a larger supercell, of 96 atoms whose images lie 13.3 Å apart, and corrected them likewise. That changed their energies by +0.07 eV at −1. The results include those changes, while the structures and any other state's energy are the first cell's. Counting from the valence-band top, the first cell alone gave (0/−1) shallow, about 0.022 eV from the valence-band top by a hydrogen-like model.", "The level (0/−1) is shallow: no deeper state of its hole was found by a search that began in PBEsol, and a hydrogen-like model with a calculated band mass of 0.17 free-electron masses binds it by roughly 0.022 eV.", "At a charge of −1, it has 3 P at 1.79 Å, where P had 3 P at 2.21 to 2.25 Å, and lies 0.6 Å off the site.", "With the Fermi level at the valence-band top, the formation energy is 2.93 eV at a charge of +1. By these runs that charge is never stable, and in a larger cell the defect may not keep it.", "With so narrow a gap in r²SCAN the bands are far from parabolic, so the band mass is rough, and so is a shallow level's depth. Only the nearest neighbours are listed, so longer bonds may be left out.", "The remaining notes are on the crystal's structure and ground state.", "The ground state's bands, in r²SCAN+rVV10, touch or overlap only slightly, and that functional can close a real gap."]}, "run_times": {"this_property": ["Our DFT code, r²SCAN single point, 2 runs (4 atoms): 2 s (144 k-points) and 6 s (2,646 k-points) on 4 vCPUs (AMD EPYC).", "Our DFT code, r²SCAN single point with band energies, 3 runs (4 atoms): from 3 s (576 k-points, bands at 4 k-points) to 6 s (576 k-points, bands at 429 k-points) on 4 vCPUs (AMD EPYC), summing to 12 s.", "Our DFT code, r²SCAN single point with band energies (4 atoms, 576 k-points, bands at 1,475 k-points): 5 s on 16 vCPUs (AMD EPYC).", "Our DFT code, HSE06 single point with band energies, 2 runs (4 atoms, 300 k-points): 18 s (bands at 2 k-points) and 21 s (bands at 4 k-points) on 16 vCPUs (AMD EPYC).", "Our DFT code, r²SCAN DFPT permittivity and Born charges with their ground state, stopped by an error (4 atoms, 135 k-points): 3 s on 16 vCPUs (AMD EPYC).", "Our DFT code, HSE06 DFPT permittivity and Born charges with their ground state (4 atoms, 135 k-points): 2.9 min on 16 vCPUs (AMD EPYC).", "Our DFT code, r²SCAN DFPT Γ-point phonons with their ground state (4 atoms, 135 k-points): 45 s on 4 vCPUs (AMD EPYC).", "pydefect, finite-size charge corrections, 9 runs: 1 to 3 s each on 4 vCPUs (AMD EPYC), summing to 17 s.", "Its runs, timed or not, include those on the perfect crystal, and any on an element, but not those behind its hull of competing phases."]}}